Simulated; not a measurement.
{"formula": "Cs2SeBr2F4", "space_group": "I4/mmm", "property": "orbital make-up of the electronic states", "method": {"name": "r²SCAN+rVV10, with Löwdin's projections of the states", "program": "our DFT code", "known_error": "In our tests on 61 crystals, our DFT code and VASP agreed within 0.05 eV on a centre and 1 point on a share nine times in ten, but another choice of orbitals often changes a share by 10 to 60% of itself, and typically moves a centre by 0.1 eV, or by 0.3 for an early metal's d and 0.7 for a metal's p."}, "notes": ["Our DFT code projects the states on free atoms' orbitals, made orthogonal by Löwdin's method, and our own script averages over energy, so counts and shares are approximate.", "A shell's centre is the mean energy of the middle 80% of its filled states, over all its element's atoms, and its marks are the means around their 10% and 90% points. Its count includes its share of the bonds, so a formally empty shell has one too.", "What a shell has below the lowest energy that is counted, as in the 2s bands of N, O and F, is left out, so its count can be short.", "Energies are from the valence-band top, and states are counted down to −12 eV, or −17 for Cs 5p. A shell may have gaps between its marks, so its centre is a mean and needn't be a level. Weight in a distant band can pull a mark far out, and the centre too.", "The shares of the highest filled and the lowest empty state are means over any states that are degenerate with them. Those within 0.3 eV can differ, since a flatter band nearby can outweigh that state.", "The rest of the states lies in shells that aren't named, such as most elements' outer s, or in no orbital, as between the atoms. Most metals' empty p shells aren't projected on, so their neighbours' counts and shares take in part of that weight.", "The empty d shell of Cs isn't projected on, so the other atoms' shares take in part of that weight.", "These states are calculated without spin–orbit coupling, which would split Br 4p, Cs 5p and Se 4p.", "The remaining notes are on the crystal's structure and ground state.", "The gap of a halide in r²SCAN+rVV10 is typically 25 to 35% too narrow, by our tests."], "values": {"filled_shells": {"Cs 5p": {"electrons_per_atom": 6.0, "centre_eV": -7.05, "lower_mark_eV": -7.3, "upper_mark_eV": -6.3}, "Se 4p": {"electrons_per_atom": 2.0, "centre_eV": -6.33, "lower_mark_eV": -7.1, "upper_mark_eV": -3.7}, "Br 4p": {"electrons_per_atom": 5.4, "centre_eV": -1.71, "lower_mark_eV": -3.9, "upper_mark_eV": -0.9}, "F 2p": {"electrons_per_atom": 5.5, "centre_eV": -4.07, "lower_mark_eV": -6.6, "upper_mark_eV": -2.7}}, "shares_within_0.3_eV_of_the_valence_band_top_percent": {"Br 4p": 65, "F 2p": 19, "Se 4p": 2, "the rest": 14}, "shares_within_0.3_eV_of_the_conduction_band_bottom_percent": {"Se 4p": 48, "Br 4p": 39, "F 2p": 6, "the rest": 7}, "shares_of_the_highest_filled_state_percent": {"Br 4p": 69, "F 2p": 17, "the rest": 14}, "shares_of_the_lowest_empty_state_percent": {"Se 4p": 50, "Br 4p": 36, "F 2p": 7, "the rest": 7}}, "structure": {"cell": {"a": 7.13, "c": 8.501}, "sites": [["Cs", "4d", 0, 0.5, 0.25], ["Se", "2a", 0, 0, 0], ["Br", "4e", 0, 0, 0.3068], ["F", "8h", 0.1921, 0.1921, 0]], "relaxed_in": "r²SCAN+rVV10", "starting_structure": "a calculated one from the Alexandria database"}, "ground_state": {"method": "r²SCAN+rVV10", "program": "our DFT code", "energy_above_hull_meV_per_atom": 46, "magnetic_order": "none"}, "notes_on_the_results": {"notes": ["The highest energy at which Cs 5p holds most of the states is −6.75 eV, with no empty range between that and the next filled states."]}, "run_times": {"this_property": ["Our DFT code, r²SCAN+rVV10 single point with density of states (9 atoms, 5×5×5 k-mesh, 11×11×11 k-mesh for the density of states): 9 s on 16 vCPUs (AMD EPYC)."]}}